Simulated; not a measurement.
{"reaction": "[MoO₄]²⁻ + C₄H₆O₅ ⇌ [MoO₂(C₄H₃O₅)(OH)]²⁻ + H₂O", "what": "Exchange of hydroxide, oxide or water for C₄H₆O₅, to give Mo(VI) with 1 × L-malate, at a net charge of −2", "ligand": {"name": "L-malate", "as_a_neutral_molecule": "C₄H₆O₅", "SMILES_without_its_movable_protons,_and_with_its_donors_numbered": "[O-:1][C@@H](CC([O-:4])=[O:5])C([O-:2])=[O:3]"}, "about": "An equilibrium in water at 25 °C and infinite dilution, of the sort that decides what wet etches, cleans and polishes dissolve and keep in solution. A complex here has one central atom, and is given in its lowest form found, with whatever number of bound waters that has. Ions and ligands are crossed to fill series, so many of these species would really precipitate, polymerise or react further, or form too slowly to be seen, and none of that is considered.", "series": ["Exchange of hydroxide, oxide or water for C₄H₆O₅, to give M(VI) with 1 × L-malate, at a net charge of −2", "Exchange of hydroxide, oxide or water for L, with a charge of 0, to give Mo(VI) with 1 × L, at a net charge of −2", "Exchange of hydroxide, oxide or water for C₄H₆O₅, to give Mo(VI) with n × L-malate, at a net charge of −2", "Exchange of hydroxide, oxide or water for C₄H₆O₅, to give Mo(VI) with 1 × L-malate, at a net charge of q"], "method": {"solvent": "There are two models of the water, both inside a continuum. The fuller one gives each solute 12 explicit outer waters, beyond any that are bound to its centre. The other has no outer waters. The continuum has no hydrogen bonds, and hydrates small or highly charged ions too weakly, so without outer waters a reaction that neutralises charge is often too favourable by many powers of ten.", "structures": "The learned potential OrbMol-v2, with a cheap continuum and corrections from DFT, searched the number of bound waters, the donors, the protons' places, the shape and the conformation. The lowest forms were then relaxed in B3LYP-D4 by PySCF, in C-PCM water with SMD's radii, with def2-SVP on H to F, def2-TZVP on heavier atoms (less the main groups' f functions), and diffuse functions on N, chalcogens and halogens. They were ranked by their free energy in ωB97M-V, the main method, less 8 kJ/mol for each bound water, which is our estimate of its gain from outer waters. The lowest was given outer waters, as were any close second and any likely form with one or two more bound waters, which may last only among outer ones. The lowest of those was then taken, by that method and the potential's vibrations, or by DFT's own where those were in doubt. It's used in every method. The model with no outer waters uses the form from which that cluster was begun, which needn't be its own lowest. Except under its clusters, a species is described below as it is with no outer waters.", "outer_waters": "The learned potential searched about 250 arrangements of the outer waters on that form, and B3LYP-D4 relaxed the whole of the likeliest cluster in which the solute keeps its protons and ligands. Its vibrations are from one-sided differences of DFT's forces, less the potential's estimate of their anharmonic error. A solute X has the chemical potential of X(H₂O)₁₂, less that of (H₂O)₁₂ at a twelfth of the liquid's concentration. One minimum so stands for the liquid's many arrangements. Bound waters may come off as it relaxes, which leaves more than 12 outer ones, and those further ones are subtracted at water's own chemical potential. The solute's conformation isn't searched again among the waters, so it may keep an inner hydrogen bond that they would really open. A free ligand, or an ion with only water's ligands, usually has the mean of two or three independent searches. Any CCSD(T) value with outer waters is ωB97M-V's, plus what CCSD(T) changes in the reaction without them, in which each proton is for this counted as H₃O⁺ less H₂O. There is none if a species has another form among the waters.", "free_energies": "All methods share the terms for nuclear motion: a rigid rotor with B3LYP-D4's unscaled harmonic vibrations, from differences of its forces, with Grimme's free-rotor entropy for modes under about 100 cm⁻¹. Small imaginary wavenumbers, which waters' nearly free turns often give, count as real. The terms include the spin's multiplicity and the symmetry number, which for a complex and its clusters is that of its donors on the nearest ideal polyhedron, halved if it's chiral and its ligand isn't. A linear complex has the whole molecule's, if that is larger. Other forms, conformers and orbital degeneracy aren't counted. Solutes are at 1 mol/L, and water is the pure liquid.", "stand_ins": "So it searched again, with a closed-shell element standing in for the centre, for the forms and outer waters of [MoO₄]²⁻, and for the forms and outer waters of [MoO₂(C₄H₃O₅)(OH)]²⁻. DFT relaxed both results with the real element, and the second was taken if it was clearly lower or a new form.", "energies": "Final energies are single points by PySCF, in the def2-TZVPD basis with density fitting, in SMD's continuum of water at 25 °C, with SMD18's radii for Br and I and at least 2 Å for each metal. Elements past Kr have def2's scalar-relativistic core potentials, and there is no other relativity, no spin–orbit coupling and no counterpoise correction. The second continuum is C-PCM, with 1.2 times the van der Waals radii (1.32 Å for H, and at least 2.4 Å for metals) and no surface tensions. The values in a vacuum are on the same structures. There most ions with two or more negative charges don't bind their last electrons, which only the basis holds in. CCSD(T) is a composite estimate of its basis limit in a vacuum, with ωB97M-V's solvation energy added: Hartree–Fock in quadruple zeta, MP2's correlation extrapolated from triple and quadruple zeta (both by PySCF), and Psi4's DLPNO-CCSD(T) less its local MP2 in triple zeta, with its normal cut-offs, but for a tight one on pairs and looser ones on triples. The bases are jun-cc-pV(n+d)Z for H, B to F and Al to Cl, cc-pwCVnZ for the d block, and aug-cc-pwCVnZ less its highest diffuse shell for the heavier p block, with core potentials from Cu on. The d block's outer cores and the heavier p block's d shells are correlated, and other cores are frozen. On 14 small reactions of ours, the local approximation was 0.014 eV (0.6% of their mean size) from canonical CCSD(T) on average, and at most 0.04 eV (3%), and bound every complex a little too weakly. The local approximation can err more for a metal's oxo ions than for other species. On seven such reactions it was within 0.04 eV of canonical CCSD(T) for four, and off by 1.0, 2.2 and 2.3 powers of ten for the rest, the last being for HMnO₄'s pKa with no outer waters, which it puts at −2.0 against the canonical −4.3 (about 50% off).", "water": "With outer waters, a water molecule's chemical potential is the step from (H₂O)₁₂ to (H₂O)₁₃, by the means of about 16 searches of each. Without them, it's that of one molecule in the continuum, at 55.34 mol/L.", "properties": "Charges, spins and Wiberg's bond orders are of ωB97M-V's orbitals in SMD, in intrinsic atomic orbitals that are built on the free atoms' Hartree–Fock orbitals. The frontier levels are that calculation's too, where the lowest empty one is often a diffuse state, and the dipole is about the centre of mass.", "tests": "Of 464 species that were searched again with twice the starts, 13 came out over 14 kJ/mol lower with outer waters, which is 2.5 powers of ten in a constant, and 13 as much higher. The largest fall was 25 kJ/mol. Of 925 searches of outer waters on ions that had several, 1 ended over 25 kJ/mol above their middle one, or the lower of two. Such a stray is left out, but wouldn't be noticed in a complex with a ligand, which nearly always has only one. In 189 reactions with no outer waters, ωB97M-V/def2-QZVPPD was 2.9 kJ/mol from the main method on average (4.2% of their free energies' mean size). In 189 reactions with no outer waters, ωB97M-V by Psi4 was 0.9 kJ/mol from the main method on average (1.3% of their free energies' mean size).", "runs": "The runs below include those on rival forms, whose warnings needn't apply to the forms that are used."}, "results": [{"model": "with 12 outer waters", "equation": "[MoO₄]²⁻ + C₄H₆O₅ ⇌ [MoO₂(C₄H₃O₅)(OH)]²⁻ + H₂O", "known_error": "We found too few measured constants of this sort to check it. As a rough guide, this is the check of our binding constants. Against 553 binding constants that were measured, or follow from measured constants, ωB97M-V's values with 12 outer waters were 2.5 powers of ten off on average (50% of their mean size), with a mean error of +1.8.", "scatter": "Independent searches of one solute's outer waters scatter by about 6 kJ/mol, which here is a standard deviation of about 1.3 in the value.", "log₁₀ K of exchange": {"ωB97M-V": 7.0, "PBE0-D3(BJ)": 4.2, "r²SCAN-D4": 4.7, "CCSD(T)": 7.4}, "agreement": "The 4 methods agree in sign, and span 3.2, or 46% of ωB97M-V's value. They share the structures and the model of the water, whose errors aren't in that spread."}, {"model": "with no outer waters", "equation": "[MoO₄]²⁻ + C₄H₆O₅ ⇌ [MoO₂(C₄H₃O₅)(OH)]²⁻ + H₂O", "known_error": "We found too few measured constants of this sort to check it. As a rough guide, this is the check of our binding constants. Against 553 binding constants that were measured, or follow from measured constants, ωB97M-V's values with no outer waters were 9.3 powers of ten off on average (185% of their mean size), with a mean error of +9.3.", "log₁₀ K of exchange": {"ωB97M-V": 10.6, "PBE0-D3(BJ)": 9.6, "r²SCAN-D4": 11.2, "LC-ωPBE-D3(BJ)": 11.4, "CCSD(T)": 11.0}, "agreement": "The 5 methods agree in sign, and span 1.8, or 17% of ωB97M-V's value. They share the structures and the model of the water, whose errors aren't in that spread.", "in_another_continuum": {"ωB97M-V in C-PCM": 15.4}}], "free_energy's_parts_kJ_per_mol": {"ωB97M-V energy in a vacuum": -285.9, "ωB97M-V SMD solvation": 210.2, "B3LYP-D4 nuclear motion, with spin and symmetry": 14.9, "total with no outer waters": -60.8, "ωB97M-V change to the model with outer waters": 20.8, "total with 12 outer waters": -40.0}, "species": [{"species": "[MoO₄]²⁻", "spin": "singlet", "coordination_number": 4, "shape": "tetrahedral", "bonds_to_the_centre": [{"donor": "O", "B3LYP-D4_lengths_Å": [1.773, 1.773, 1.773, 1.774], "ωB97M-V_bond_orders": [1.31, 1.31, 1.31, 1.31]}], "ωB97M-V_charges_e": {"Mo": 1.81, "O, on average": -0.95}, "ωB97M-V_levels_eV": {"highest filled": -9.638, "lowest empty": 1.028}, "ωB97M-V_dipole_D": 0.01, "ωB97M-V_SMD_solvation_energy_kJ_per_mol": -935.3, "CCSD_T1_diagnostic": 0.0265, "B3LYP-D4_zero_point_energy_kJ_per_mol": 28.4, "B3LYP-D4_symmetric_stretch_of_the_bonds_to_the_centre_cm⁻¹": 895, "symmetry_number": 12, "searched": {"relaxations by the learned potential": 528, "constitutions ranked by DFT": 19, "forms that DFT began to relax": 13}, "its_clusters_with_outer_waters": [{"hydrogen_bonds_given_to_the_outer_waters": 0, "hydrogen_bonds_taken_from_them": 9, "ωB97M-V_charge_on_them_e": -0.6, "B3LYP-D4_bonds_to_the_centre_Å": {"O": [1.754, 1.773, 1.779, 1.782]}, "ωB97M-V_chemical_potential_less_that_with_no_outer_waters_kJ_per_mol": -24.2}, {"hydrogen_bonds_given_to_the_outer_waters": 0, "hydrogen_bonds_taken_from_them": 8, "ωB97M-V_charge_on_them_e": -0.53, "B3LYP-D4_bonds_to_the_centre_Å": {"O": [1.768, 1.772, 1.774, 1.775]}, "ωB97M-V_chemical_potential_less_that_with_no_outer_waters_kJ_per_mol": -25.8}, {"hydrogen_bonds_given_to_the_outer_waters": 0, "hydrogen_bonds_taken_from_them": 9, "ωB97M-V_charge_on_them_e": -0.59, "B3LYP-D4_bonds_to_the_centre_Å": {"O": [1.753, 1.766, 1.784, 1.785]}, "ωB97M-V_chemical_potential_less_that_with_no_outer_waters_kJ_per_mol": -27.0}]}, {"species": "C₄H₆O₅", "spin": "singlet", "the_ligands'_movable_protons_are_on": {"alcohol O": 1, "carboxyl O (like atom 4)": 1, "carboxyl O (like atom 2)": 1}, "most_positive_proton": {"on": "O", "ωB97M-V_charge_e": 0.433, "B3LYP-D4_bond_length_Å": 0.977}, "ωB97M-V_most_negative_donor's_charge_e": -0.63, "ωB97M-V_levels_eV": {"highest filled": -10.602, "lowest empty": 0.84}, "ωB97M-V_dipole_D": 5.03, "ωB97M-V_SMD_solvation_energy_kJ_per_mol": -75.2, "CCSD_T1_diagnostic": 0.0148, "B3LYP-D4_zero_point_energy_kJ_per_mol": 286.2, "symmetry_number": 1, "searched": {"relaxations by the learned potential": 220, "constitutions ranked by DFT": 2, "forms that DFT began to relax": 5}, "its_clusters_with_outer_waters": [{"hydrogen_bonds_given_to_the_outer_waters": 3, "hydrogen_bonds_taken_from_them": 4, "ωB97M-V_charge_on_them_e": 0.13, "ωB97M-V_chemical_potential_less_that_with_no_outer_waters_kJ_per_mol": -12.7}, {"hydrogen_bonds_given_to_the_outer_waters": 2, "hydrogen_bonds_taken_from_them": 4, "ωB97M-V_charge_on_them_e": 0.09, "ωB97M-V_chemical_potential_less_that_with_no_outer_waters_kJ_per_mol": -6.0}, {"hydrogen_bonds_given_to_the_outer_waters": 3, "hydrogen_bonds_taken_from_them": 6, "ωB97M-V_charge_on_them_e": 0.03, "ωB97M-V_chemical_potential_less_that_with_no_outer_waters_kJ_per_mol": -4.9}]}, {"species": "[MoO₂(C₄H₃O₅)(OH)]²⁻", "spin": "singlet", "coordination_number": 6, "shape": "distorted octahedral", "opposite_each_other": ["O and carboxyl O (like atom 2) of C₄H₃O₅", "O and carboxyl O (like atom 4) of C₄H₃O₅"], "bonds_to_the_centre": [{"donor": "alcohol O of C₄H₃O₅", "B3LYP-D4_lengths_Å": [1.943], "ωB97M-V_bond_orders": [0.71]}, {"donor": "carboxyl O (like atom 2) of C₄H₃O₅", "B3LYP-D4_lengths_Å": [2.281], "ωB97M-V_bond_orders": [0.25]}, {"donor": "carboxyl O (like atom 4) of C₄H₃O₅", "B3LYP-D4_lengths_Å": [2.287], "ωB97M-V_bond_orders": [0.23]}, {"donor": "O", "B3LYP-D4_lengths_Å": [1.719, 1.723], "ωB97M-V_bond_orders": [1.65, 1.63]}, {"donor": "OH", "B3LYP-D4_lengths_Å": [1.936], "ωB97M-V_bond_orders": [0.73]}], "ωB97M-V_charges_e": {"Mo": 1.85, "C₄H₃O₅": -2.05, "O, on average": -0.68, "OH": -0.44}, "most_positive_proton": {"on": "O", "ωB97M-V_charge_e": 0.398, "B3LYP-D4_bond_length_Å": 0.972}, "ωB97M-V_levels_eV": {"highest filled": -9.565, "lowest empty": 0.598}, "ωB97M-V_dipole_D": 4.57, "ωB97M-V_SMD_solvation_energy_kJ_per_mol": -769.6, "CCSD_T1_diagnostic": 0.0224, "B3LYP-D4_zero_point_energy_kJ_per_mol": 250.4, "symmetry_number": 1, "searched": {"relaxations by the learned potential": 528, "constitutions ranked by DFT": 64, "forms that DFT began to relax": 18}, "B3LYP-D4_harmonic_wavenumbers_cm⁻¹": "56 75 133 156 168 173 215 229 251 260 268 309 335 362 378 387 514 542 551 585 612 698 714 770 848 874 877 918 939 975 1033 1104 1201 1274 1312 1331 1380 1407 1421 1597 1639 3056 3067 3116 3757", "B3LYP-D4_atoms_Å": "Mo 0.000 0.000 0.000; O 1.921 0.173 -0.229; C 2.545 -0.345 -1.381; C 2.877 -1.829 -1.188; C 1.680 -2.712 -0.845; O 0.574 -2.154 -0.510; O 1.823 -3.950 -0.893; C 1.602 -0.144 -2.580; O 0.389 0.091 -2.246; O 2.025 -0.242 -3.743; H 3.478 0.212 -1.570; H 3.366 -2.233 -2.087; H 3.602 -1.925 -0.362; O -0.533 1.634 -0.042; O 0.042 -0.397 1.676; O -1.667 -0.793 -0.585; H -1.568 -1.737 -0.790", "its_clusters_with_outer_waters": [{"hydrogen_bonds_given_to_the_outer_waters": 1, "hydrogen_bonds_taken_from_them": 9, "ωB97M-V_charge_on_them_e": -0.47, "B3LYP-D4_bonds_to_the_centre_Å": {"alcohol O of C₄H₃O₅": [1.974], "carboxyl O (like atom 4) of C₄H₃O₅": [2.294], "carboxyl O (like atom 2) of C₄H₃O₅": [2.302], "O": [1.713, 1.713], "OH": [1.918]}, "ωB97M-V_chemical_potential_less_that_with_no_outer_waters_kJ_per_mol": -21.8}], "the_first_cluster's_B3LYP-D4_atoms_Å": "Mo 0.000 0.000 0.000; O 1.913 0.320 -0.368; C 2.429 0.092 -1.657; C 2.851 -1.373 -1.804; C 1.739 -2.355 -1.476; O 0.597 -1.908 -1.124; O 1.965 -3.584 -1.591; C 1.357 0.478 -2.684; O 0.190 0.648 -2.201; O 1.654 0.582 -3.893; H 3.307 0.737 -1.822; H 3.202 -1.582 -2.825; H 3.696 -1.576 -1.130; O -0.518 1.585 0.393; O 0.254 -0.775 1.507; O -1.705 -0.700 -0.532; H -1.839 -1.695 -0.592; O 4.614 -3.121 1.474; H 4.254 -2.209 1.419; H 4.588 -3.481 0.561; O 4.242 0.316 -4.806; H 4.636 -0.420 -4.315; H 3.327 0.389 -4.444; O 4.552 -4.307 -1.103; H 3.619 -4.103 -1.358; H 4.577 -5.269 -0.990; O -1.813 1.455 -3.952; H -1.544 0.909 -4.716; H -1.102 1.259 -3.298; O -3.726 0.021 1.270; H -4.514 0.089 0.711; H -3.007 -0.221 0.645; O -0.311 -0.374 -5.513; H 0.003 -0.564 -6.409; H 0.454 0.034 -5.036; O 3.646 -0.483 1.591; H 3.009 -0.195 0.893; H 4.394 0.127 1.505; O -2.391 -3.255 -0.708; H -1.654 -3.886 -0.890; H -2.857 -3.146 -1.570; O -3.457 -2.585 -3.211; H -3.634 -1.644 -2.976; H -2.511 -2.569 -3.499; O -3.636 0.082 -2.374; H -2.984 -0.118 -1.666; H -3.098 0.591 -3.025; O -0.757 -2.473 -3.732; H -0.408 -2.166 -2.876; H -0.582 -1.743 -4.368; O -0.317 -5.048 -1.145; H 0.511 -4.533 -1.322; H -0.468 -5.564 -1.950"}], "run_times": ["a search by a learned potential (OrbMol-v2, with a cheap continuum), with single points by B3LYP-D4 in C-PCM water in PySCF, 2 runs (3 to 14 atoms): 18 to 59 s each on 8 vCPUs (AMD EPYC).", "relaxation of the likeliest forms by B3LYP-D4 in C-PCM water, in PySCF, 3 runs (3 to 5 atoms): 17 to 63 s each on 4 vCPUs (AMD EPYC).", "a search by a learned potential (OrbMol-v2, with a cheap continuum), with single points and forces by B3LYP-D4 in C-PCM water in PySCF (14 atoms): 142 s on 8 vCPUs (AMD EPYC).", "relaxation of the likeliest forms by B3LYP-D4 in C-PCM water, in PySCF, 5 runs (11 to 23 atoms): 102 to 865 s each on 8 vCPUs (AMD EPYC).", "a search by a learned potential (OrbMol-v2, with a cheap continuum and a closed-shell stand-in for the centre), with single points by B3LYP-D4 in C-PCM water in PySCF (11 atoms): 65 s on 8 vCPUs (AMD EPYC).", "a search by a learned potential (OrbMol-v2, with a cheap continuum and a closed-shell stand-in for the centre), with single points and forces by B3LYP-D4 in C-PCM water in PySCF (14 atoms): 167 s on 8 vCPUs (AMD EPYC).", "vibrations by B3LYP-D4 in C-PCM water, in PySCF, 2 runs (3 to 5 atoms): 5 to 63 s each on 4 vCPUs (AMD EPYC).", "def2-TZVPD single points in PySCF, in four functionals in SMD water, and in ωB97M-V also in C-PCM and a vacuum, 10 runs (3 to 20 atoms): 11 to 1,164 s each on 4 vCPUs (AMD EPYC, Intel Xeon).", "a search for forms with more bound waters by a learned potential (OrbMol-v2, with a cheap continuum), with single points by B3LYP-D4 in C-PCM water in PySCF, 2 runs (11 to 20 atoms): 34 to 66 s each on 8 vCPUs (AMD EPYC, Intel Xeon).", "a search of outer waters by a learned potential (OrbMol-v2, with a cheap continuum), 7 runs (41 to 53 atoms): 556 to 1,204 s each on 32 vCPUs (AMD EPYC, Intel Xeon).", "relaxation with outer waters by B3LYP-D4 in C-PCM water, in PySCF, 11 runs (41 to 53 atoms): 525 to 2,105 s each on 16 vCPUs (AMD EPYC, Intel Xeon).", "a search of outer waters by a learned potential (OrbMol-v2, with a cheap continuum), with a closed-shell stand-in for the centre, 4 runs (41 to 53 atoms): 423 to 963 s each on 32 vCPUs (Intel Xeon).", "vibrations with outer waters by B3LYP-D4 in C-PCM water, in PySCF, 12 runs (41 to 53 atoms): 1,261 to 2,310 s each on 32 vCPUs (AMD EPYC, Intel Xeon).", "def2-TZVPD single points in PySCF, in three functionals in SMD water, 6 runs (41 to 51 atoms): 561 to 992 s each on 16 vCPUs (AMD EPYC, Intel Xeon).", "a search by a learned potential (OrbMol-v2, with a cheap continuum), with single points by B3LYP-D4 in C-PCM water in PySCF (15 atoms): 135 s on 16 vCPUs (AMD EPYC).", "vibrations by B3LYP-D4 in C-PCM water, in PySCF, 2 runs (15 to 17 atoms): 137 to 340 s each on 16 vCPUs (AMD EPYC).", "a search by a learned potential (OrbMol-v2, with a cheap continuum), with single points and forces by B3LYP-D4 in C-PCM water in PySCF (26 atoms): 739 s on 16 vCPUs (AMD EPYC).", "a search by a learned potential (OrbMol-v2, with a cheap continuum and a closed-shell stand-in for the centre), with single points and forces by B3LYP-D4 in C-PCM water in PySCF (26 atoms): 619 s on 16 vCPUs (Intel Xeon).", "def2-TZVPD single points in PySCF, in three functionals in SMD water (53 atoms): 765 s on 32 vCPUs (AMD EPYC)."]}